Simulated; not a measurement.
{"formula": "Ca2PtBi", "space_group": "P4/mmm", "property": "electric field gradients and quadrupole couplings", "method": {"name": "r²SCAN+rVV10", "program": "dft", "known_error": "These runs use's own PAW data, which differ from the ground state's."}, "notes": ["Spin–orbit coupling is left out, which can move the gradients at and beside Pt and Bi. In our tests it moved some heavy elements' by next to nothing, and Bi's in Bi₂Se₃ by over half.", "We haven't compared a gradient at Pt with measurement, so the known error doesn't cover it."], "caution": "Some of these results are doubtful; see the notes after them.", "structure": {"cell": {"a": 3.513, "c": 8.106}, "sites": [["Ca", "2g", 0, 0, 0.2084], ["Pt", "1c", 0.5, 0.5, 0], ["Bi", "1d", 0.5, 0.5, 0.5]], "relaxed_in": "r²SCAN+rVV10", "starting_structure": "a calculated one from the Alexandria database"}, "values": {"sites": {"Ca": {"Vzz_1e21_V_per_m2": -0.64, "asymmetry": 0.0, "isotope": "43Ca", "quadrupole_coupling_size_MHz": 0.632, "highest_NQR_line_MHz": 0.135}, "Pt": {"Vzz_1e21_V_per_m2": 10.1, "asymmetry": 0.0}, "Bi": {"Vzz_1e21_V_per_m2": -55.9, "asymmetry": 0.0, "Vzz_axis": "along c", "isotope": "209Bi", "quadrupole_coupling_size_MHz": 571, "highest_NQR_line_MHz": 95.1}}}, "ground_state": {"method": "r²SCAN+rVV10", "program": "dft", "energy_above_hull_meV_per_atom": 144, "magnetic_order": "none"}, "notes_on_the_results": {"notes": ["The gradients are for atoms at rest. Vzz is the tensor's principal value of largest size. A coupling is the size of eQVzz/h, for the isotope's tabulated quadrupole moment Q (Stone, IAEA, INDC(NDS)-0833, 2021, and for Bi arXiv:2503.19488).", "By Löwdin's projections in the DFT code, Bi's p orbital along the axis of Vzz holds 1.40 electrons, and the two across it 1.12 each on average. These counts move charge from anions to cations, so they compare only between sites with like neighbours, and to about 0.03 electron. In our tests such counts followed large changes of a gradient, but not always those of about 10%.", "The gradient at Pt is what is left of large parts that cancel.", "At Ca and Pt, a coarser mesh of k-points may change the gradient by up to a quarter, or by 0.04 × 10²¹ V/m² where it is small."]}, "run_times": {"this_property": ["r²SCAN+rVV10 single point with electric field gradients (4 atoms, 10,108 k-points): 73 s on 4 vCPUs (Intel Xeon).", "r²SCAN+rVV10 single point with electric field gradients on a coarser k-mesh as a check (4 atoms, 3,920 k-points): 60 s on 4 vCPUs (Intel Xeon).", "r²SCAN+rVV10 single point (4 atoms, 2,048 k-points): 17 s on 4 vCPUs (AMD EPYC).", "Together these used 10 vCPU-minutes."]}}